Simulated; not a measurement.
{"formula": "Bi2Co2O7", "space_group": "Fd-3m", "property": "magnetocrystalline anisotropy and orbital moments", "method": {"name": "r²SCAN with spin–orbit coupling, by second variation with a local stand-in for r²SCAN's exchange–correlation kernel in the spins' response", "program": "dft", "known_error": "On 20 ferromagnetic metals in our tests, given their measured structures and orders, it had the measured easy direction for 15 and the anisotropy constant within a factor of two for 10, but another order can reverse its sign."}, "notes": ["These values belong to the calculated collinear order, which may well not be the real one, and another order would have others.", "The finest k-mesh has 216 points, with 139 empty bands and a smearing of 0.1 eV.", "By its cubic symmetry the crystal has no anisotropy of second order.", "An element's sites are numbered as they come in the structure.", "The remaining notes are on the crystal's structure and ground state.", "r²SCAN+U can choose the wrong magnetic order, or give one to a crystal that really has none."], "caution": "The crystal's structure or ground state is in some doubt; see the notes after the results.", "structure": {"origin_choice": 2, "cell": {"a": 9.952}, "sites": [["Bi", "16c", 0, 0, 0], ["Co", "16d", 0.5, 0.5, 0.5], ["O", "8a", 0.125, 0.125, 0.125], ["O", "48f", 0.4239, 0.125, 0.125]], "relaxed_in": "r²SCAN+U (U = 2.3 eV on Co)", "starting_structure": "a guess, made by putting other elements into another crystal's structure, and relaxing or resizing it with learned potentials"}, "values": {"anisotropy_constant_MJ_per_m3": null}, "ground_state": {"method": "r²SCAN+U", "program": "dft", "energy_above_hull_meV_per_atom": 154, "magnetic_order": "ferromagnetic"}, "notes_on_the_results": {"notes": ["None of the figures below is given as a value, since it is an oxide or a halide that comes out as a metal, which is often false and then spoils the anisotropy.", "Spin–orbit coupling is added to the collinear state by second variation. In r²SCAN the spin moments within atomic spheres are Bi 0.06, Co 0.38, O1 0.12, O2 0.15 μB. This calculation leaves out the U, so its moments and gap differ from the ground state's. The net spin moment gives μ₀M = 0.19 T.", "Orbital moments within atomic spheres, in second variation, with the spins along a, and positive where parallel to the atom's spin: Bi 0.003; Co 0.019; O2 0.002 μB.", "The remaining notes are on the crystal's structure and ground state.", "The crystal comes out as a metal with its U, which suits insulators: a U favours moments, and an order of charges or orbitals that would open a gap can be missed."]}, "run_times": {"this_property": ["r²SCAN single point with force-theorem magnetic anisotropy (22 atoms, 6×6×6 k-mesh, spin-polarised): 45 s on 16 vCPUs (AMD EPYC)."]}}